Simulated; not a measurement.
{"material": "amorphous SiO₂/largely crystalline HfO₂ with an oxide layer of 75% Ta and 25% Be", "family": "dipole layers between amorphous silica and largely crystalline hafnia", "design": {"dopant": "Ta", "codopant": "Be", "share": 25}, "added_cations_1e14_per_cm2": {"Be": 1.81, "Ta": 5.44}, "method": "Learned potentials made this structure. NEP89 quenched the two films, and PET-MAD relaxed them, and then, with every mass set to 25 u, melted the middle of the stack at 5000 K, held it at 3200 K for 4.5 ps, cooled it to 1400 K in 9 ps and then to 100 K, and relaxed it. r²SCAN at 500 eV (PAW, Γ point, dipole correction) then relaxed it for up to 12 steps, towards 0.12 eV/Å. Atoms tagged 0 stayed where the potentials put them, and those tagged 2 moved as one body. The undoped stacks' and crystalline oxides' values were calculated beforehand in the DFT code, with the same PAW files. A threshold shift is the vacuum step of a blank, which is the same stack with a layer of HfO₂, less this stack's.", "check_against_measurements": "This method missed its check: for six elements, differences between mean shifts were 0.32 V off, where 0.25 was allowed and predicting no change gives 0.44. That supports a large change's direction, and not its size. The other quantities are unchecked. No measured shift was compared for Be.", "limits": "There is no silicon channel, gate metal or fixed charge, and the layer was put at the interface by hand. The potentials have no explicit long-range electrostatics. PET-MAD's energies favour large dipoles more than r²SCAN's do, so it probably exaggerates differences between layers. The slab's free faces can set its gap. The melt's height is fixed by an assumed volume for each oxide, which the added thickness mostly repeats.", "note": "This is one small glass. Its step scatters from glass to glass by 0.6 to 1.2 V, depending on the layer, so only the mean of many is a prediction. A state's shares are as the DFT code divides it among the atoms, and another division would give other shares.", "zero_of_the_shifts": "The blank only adds HfO₂ to HfO₂, which should shift nothing, yet its vacuum step lies 0.26 ± 0.05 V from that of the stack with no layer, for an unknown cause. So the zero of these shifts is unsure by about that much, and those from the blank were mostly more negative than the measured ones. This layer's mean shift is negative from the blank and positive from the stack with no layer, so the calculation doesn't show which way it moves a threshold.", "threshold_shift_of_all_cells_V": {"mean": -0.051, "standard_error": 0.069, "cells": 128, "mean_from_the_stack_with_no_layer": 0.214}, "r2SCAN": {"vacuum_step_hafnia_less_silica_eV": -1.761, "slab_gap_eV": 4.197, "highest_filled_state_shares": {"O": 0.95, "Si": 0.0, "Hf": 0.04, "Be": 0.0, "Ta": 0.0}, "lowest_empty_state_shares": {"O": 0.36, "Si": 0.01, "Hf": 0.19, "Be": 0.0, "Ta": 0.44}, "threshold_shift_V": -0.079, "largest_force_left_eV_per_angstrom": 0.072, "dopants": {"Be": {"effective_coordination_number": 3.8, "oxygen_bond_angstrom": 1.631, "share_of_its_oxygens_on_Si": 0.0, "share_of_its_oxygens_on_Hf": 0.88}, "Ta": {"effective_coordination_number": 5.04, "oxygen_bond_angstrom": 1.928, "share_of_its_oxygens_on_Si": 0.33, "share_of_its_oxygens_on_Hf": 0.48}}, "Si_O_Si_bridges": 43, "oxygens_on_one_Si": 10, "O_O_bonds": 0}, "structure_from_the_learned_potentials": {"cell_angstrom": [10.5, 10.5, 29.0], "elements": "O Si O Si O O Si Si O Si O Si O O O O Si O O O O Si Si O O O Si O O O O O Si O O O O Si O O O O Si O O Si Si Si O O O Si O O Si O O O O O O Si Si O O O O O Si Si Si Si O Hf O O Hf O O O Hf Hf O O O Hf O Hf O Hf O O Hf O O O O Hf O O O O O Hf Hf O O Hf Hf O O Hf Hf O Hf O O Hf O O O O O O O O Hf O Hf O Hf O O O O O O Hf O O O Hf Hf Hf O O O O Be Ta O Be O O O O O O O O Ta O O O O Ta Ta Ta Ta", "tags": "0011100001111100010101111001100101010111011010111111001101100000000000111122222221121211112122221211111121212222222221211112222111221212111121111111111111111111111111111", "positions_angstrom": [[10.264, 2.8, 5.281], [2.263, 7.018, 6.825], [7.742, 9.95, 13.197], [7.954, 8.716, 14.249], [3.387, 6.866, 11.13], [3.798, 2.827, 8.07], [10.419, 5.594, 7.321], [8.931, 3.667, 5.79], [3.517, 6.931, 5.822], [4.016, 9.813, 12.089], [6.319, 2.913, 9.527], [4.681, 2.752, 9.475], [7.974, 4.189, 11.14], [1.817, 2.672, 10.911], [2.628, 7.058, 8.406], [5.298, 7.05, 7.646], [6.586, 6.3, 8.238], [1.446, 7.362, 13.498], [7.691, 7.498, 8.303], [8.86, 6.567, 10.434], [1.378, 5.684, 6.642], [0.225, 1.043, 14.242], [6.846, 0.238, 12.083], [8.955, 2.364, 9.658], [0.655, 0.22, 10.706], [4.754, 1.205, 6.129], [3.985, 2.627, 6.466], [4.348, 9.343, 10.528], [0.535, 1.704, 12.822], [5.816, 10.239, 8.099], [1.142, 0.468, 5.911], [4.548, 1.203, 9.918], [9.658, 3.0, 8.351], [2.781, 0.381, 12.15], [2.437, 2.69, 5.917], [1.19, 8.92, 16.358], [10.167, 6.987, 8.097], [7.563, 5.724, 10.93], [4.021, 3.829, 10.488], [7.402, 1.747, 11.796], [7.506, 3.908, 5.003], [1.275, 8.098, 10.319], [5.382, 10.317, 9.695], [3.308, 9.922, 7.221], [7.771, 3.329, 16.924], [5.055, 7.336, 6.059], [0.53, 9.44, 9.75], [9.054, 7.533, 9.151], [6.422, 5.804, 9.764], [6.774, 10.165, 10.542], [9.469, 9.013, 9.615], [2.501, 4.154, 11.037], [1.452, 8.335, 6.317], [1.031, 9.946, 8.318], [2.257, 6.836, 9.958], [2.506, 4.849, 12.517], [5.306, 8.948, 5.835], [1.763, 5.274, 10.086], [3.813, 8.507, 13.034], [5.923, 6.235, 5.193], [10.247, 4.506, 8.503], [1.723, 9.815, 6.896], [6.281, 4.722, 5.765], [6.855, 5.044, 7.254], [4.933, 3.802, 5.837], [8.547, 2.899, 7.172], [9.44, 5.187, 6.1], [0.447, 2.175, 7.766], [0.943, 2.064, 6.196], [4.836, 10.209, 6.794], [1.504, 1.24, 11.617], [7.62, 2.754, 10.521], [0.584, 10.466, 20.204], [0.527, 9.644, 18.24], [0.55, 6.539, 23.933], [0.545, 8.98, 23.995], [9.299, 2.593, 23.572], [2.296, 6.588, 21.974], [4.045, 6.538, 23.932], [2.297, 1.34, 21.99], [2.296, 7.834, 23.564], [3.976, 4.575, 18.246], [6.306, 9.743, 16.401], [9.296, 9.313, 22.182], [4.173, 6.733, 18.203], [5.799, 2.592, 23.572], [1.947, 5.572, 17.92], [5.958, 0.744, 19.86], [9.459, 8.228, 18.71], [2.512, 6.717, 19.942], [5.793, 6.592, 21.974], [0.408, 2.542, 19.984], [0.549, 5.175, 22.456], [2.297, 4.058, 22.175], [7.548, 8.981, 23.997], [0.547, 3.737, 23.991], [3.755, 0.939, 15.991], [9.296, 7.836, 23.565], [6.152, 9.303, 19.113], [7.42, 6.05, 20.262], [9.89, 3.974, 15.244], [3.192, 2.749, 18.631], [0.584, 5.833, 20.332], [9.289, 6.551, 19.804], [4.047, 10.427, 22.473], [5.854, 1.586, 17.942], [9.3, 6.588, 21.978], [2.374, 7.25, 16.87], [7.548, 10.428, 22.475], [5.798, 4.063, 22.177], [7.548, 1.295, 23.95], [2.297, 2.59, 23.573], [0.547, 10.427, 22.473], [9.301, 4.059, 22.173], [7.55, 5.175, 22.454], [0.55, 1.293, 23.949], [4.045, 8.979, 23.993], [9.254, 1.426, 19.869], [4.048, 1.293, 23.948], [7.748, 0.043, 20.475], [3.826, 5.138, 20.226], [3.215, 6.469, 15.251], [9.16, 5.347, 18.16], [5.798, 9.317, 22.185], [7.55, 3.738, 23.987], [5.798, 1.344, 21.99], [5.796, 7.835, 23.564], [1.334, 1.597, 15.274], [7.809, 9.108, 17.643], [9.185, 7.793, 13.646], [4.047, 5.174, 22.456], [2.296, 9.313, 22.182], [7.516, 2.377, 19.546], [9.298, 1.339, 21.992], [3.984, 7.949, 20.51], [7.545, 6.54, 23.928], [1.824, 0.71, 17.991], [2.11, 1.523, 19.889], [5.914, 4.236, 18.374], [6.629, 7.822, 14.405], [4.046, 3.736, 23.989], [0.088, 4.88, 16.862], [7.192, 5.441, 17.238], [5.652, 7.387, 19.735], [0.864, 3.15, 17.315], [5.317, 0.154, 12.646], [5.628, 5.368, 15.908], [8.691, 8.966, 15.738], [6.857, 2.925, 18.241], [6.661, 5.89, 14.162], [8.063, 5.894, 15.547], [4.186, 5.191, 15.294], [6.998, 7.276, 17.96], [6.557, 1.859, 15.018], [7.039, 6.293, 12.324], [3.467, 3.839, 16.252], [9.218, 1.429, 14.694], [9.189, 0.208, 18.132], [0.364, 9.942, 14.082], [4.762, 5.574, 13.653], [5.575, 0.901, 16.203], [4.015, 0.493, 20.32], [7.38, 4.087, 13.839], [0.556, 6.618, 15.952], [1.803, 8.171, 18.732], [3.216, 6.633, 13.031], [8.273, 3.034, 15.088], [0.24, 8.147, 14.65], [2.366, 2.227, 16.711]]}, "structure_after_r2SCAN": {"cell_angstrom": [10.5, 10.5, 29.0], "elements": "O Si O Si O O Si Si O Si O Si O O O O Si O O O O Si Si O O O Si O O O O O Si O O O O Si O O O O Si O O Si Si Si O O O Si O O Si O O O O O O Si Si O O O O O Si Si Si Si O Hf O O Hf O O O Hf Hf O O O Hf O Hf O Hf O O Hf O O O O Hf O O O O O Hf Hf O O Hf Hf O O Hf Hf O Hf O O Hf O O O O O O O O Hf O Hf O Hf O O O O O O Hf O O O Hf Hf Hf O O O O Be Ta O Be O O O O O O O O Ta O O O O Ta Ta Ta Ta", "tags": "0011100001111100010101111001100101010111011010111111001101100000000000111122222221121211112122221211111121212222222221211112222111221212111121111111111111111111111111111", "positions_angstrom": [[10.264, 2.8, 5.281], [2.263, 7.018, 6.825], [7.74, 10.076, 13.167], [7.919, 8.842, 14.21], [3.38, 6.924, 11.097], [3.798, 2.827, 8.07], [10.419, 5.594, 7.321], [8.931, 3.667, 5.79], [3.517, 6.931, 5.822], [3.994, 9.887, 12.065], [6.325, 2.983, 9.496], [4.691, 2.801, 9.464], [7.976, 4.25, 11.136], [1.847, 2.715, 10.84], [2.628, 7.058, 8.406], [5.298, 7.05, 7.646], [6.586, 6.3, 8.238], [1.396, 7.469, 13.407], [7.691, 7.498, 8.303], [8.866, 6.604, 10.432], [1.378, 5.684, 6.642], [0.172, 1.202, 14.145], [6.817, 0.326, 12.062], [8.949, 2.392, 9.667], [0.647, 0.255, 10.686], [4.754, 1.205, 6.129], [3.985, 2.627, 6.466], [4.329, 9.406, 10.514], [0.508, 1.835, 12.723], [5.816, 10.239, 8.099], [1.142, 0.468, 5.911], [4.584, 1.258, 9.928], [9.658, 3.0, 8.351], [2.761, 0.453, 12.135], [2.437, 2.69, 5.917], [1.158, 9.128, 16.243], [10.167, 6.987, 8.097], [7.558, 5.78, 10.921], [4.031, 3.894, 10.463], [7.348, 1.834, 11.776], [7.506, 3.908, 5.003], [1.251, 8.124, 10.31], [5.383, 10.357, 9.685], [3.308, 9.922, 7.221], [7.731, 3.515, 16.859], [5.055, 7.336, 6.059], [0.51, 9.468, 9.744], [9.057, 7.553, 9.138], [6.412, 5.824, 9.763], [6.765, 10.206, 10.545], [9.454, 9.042, 9.594], [2.503, 4.202, 11.0], [1.452, 8.335, 6.317], [1.031, 9.946, 8.318], [2.234, 6.871, 9.946], [2.488, 4.909, 12.48], [5.306, 8.948, 5.835], [1.74, 5.314, 10.071], [3.783, 8.579, 13.004], [5.923, 6.235, 5.193], [10.247, 4.506, 8.503], [1.723, 9.815, 6.896], [6.281, 4.722, 5.765], [6.855, 5.044, 7.254], [4.933, 3.802, 5.837], [8.547, 2.899, 7.172], [9.44, 5.187, 6.1], [0.447, 2.175, 7.766], [0.943, 2.064, 6.196], [4.836, 10.209, 6.794], [1.495, 1.304, 11.56], [7.612, 2.824, 10.502], [0.485, 10.714, 20.077], [0.458, 9.866, 18.112], [0.436, 6.835, 23.813], [0.431, 9.277, 23.875], [9.185, 2.889, 23.452], [2.182, 6.884, 21.854], [3.931, 6.834, 23.811], [2.183, 1.636, 21.87], [2.182, 8.13, 23.443], [3.91, 4.789, 18.131], [6.236, 9.894, 16.281], [9.182, 9.609, 22.061], [4.118, 6.97, 18.086], [5.684, 2.889, 23.452], [1.903, 5.793, 17.834], [5.845, 0.977, 19.728], [9.398, 8.463, 18.621], [2.398, 6.946, 19.83], [5.679, 6.888, 21.854], [0.296, 2.773, 19.83], [0.435, 5.471, 22.336], [2.182, 4.354, 22.055], [7.433, 9.277, 23.876], [0.433, 4.033, 23.871], [3.702, 1.138, 15.85], [9.182, 8.132, 23.445], [6.034, 9.534, 18.984], [7.321, 6.244, 20.169], [9.858, 4.177, 15.172], [3.132, 2.978, 18.539], [0.471, 6.09, 20.222], [9.175, 6.789, 19.688], [3.933, 10.723, 22.352], [5.791, 1.766, 17.786], [9.185, 6.884, 21.858], [2.35, 7.479, 16.778], [7.434, 10.725, 22.355], [5.684, 4.359, 22.057], [7.434, 1.591, 23.829], [2.183, 2.886, 23.453], [0.433, 10.723, 22.353], [9.186, 4.355, 22.053], [7.436, 5.471, 22.334], [0.436, 1.59, 23.829], [3.931, 9.275, 23.873], [9.151, 1.646, 19.738], [3.934, 1.589, 23.828], [7.638, 0.274, 20.35], [3.744, 5.403, 20.11], [3.158, 6.606, 15.188], [9.115, 5.552, 18.079], [5.684, 9.613, 22.065], [7.436, 4.034, 23.867], [5.683, 1.64, 21.87], [5.682, 8.131, 23.443], [1.274, 1.769, 15.178], [7.729, 9.318, 17.564], [9.138, 7.907, 13.604], [3.932, 5.47, 22.336], [2.182, 9.609, 22.062], [7.413, 2.589, 19.433], [9.184, 1.636, 21.872], [3.867, 8.202, 20.378], [7.431, 6.836, 23.807], [1.778, 0.922, 17.876], [2.006, 1.772, 19.767], [5.837, 4.408, 18.29], [6.581, 7.965, 14.34], [3.932, 4.032, 23.869], [0.05, 5.092, 16.787], [7.137, 5.622, 17.194], [5.534, 7.63, 19.635], [0.846, 3.371, 17.206], [5.294, 0.218, 12.644], [5.568, 5.557, 15.879], [8.642, 9.111, 15.691], [6.767, 3.101, 18.113], [6.606, 6.036, 14.111], [8.01, 6.046, 15.498], [4.147, 5.338, 15.228], [6.978, 7.474, 17.91], [6.549, 2.038, 14.939], [6.994, 6.409, 12.276], [3.423, 4.024, 16.144], [9.181, 1.613, 14.612], [9.11, 0.429, 18.002], [0.292, 10.099, 13.988], [4.716, 5.665, 13.623], [5.522, 1.056, 16.056], [3.908, 0.747, 20.208], [7.342, 4.248, 13.774], [0.519, 6.827, 15.89], [1.716, 8.398, 18.616], [3.166, 6.71, 12.986], [8.253, 3.225, 15.026], [0.213, 8.302, 14.551], [2.322, 2.409, 16.593]]}, "run_times": ["melt and quench of 2 cells with the learned potential PET-MAD, 64 runs (169 atoms): 2,091 to 5,476 s each on 4 vCPUs (AMD EPYC, Intel Xeon).", "r²SCAN relaxation, 128 runs (169 atoms): 141 to 1,250 s each on 16 vCPUs (AMD EPYC, Intel Xeon).", "HSE06 single point, 4 runs (169 atoms): 439 to 1,078 s each on 16 vCPUs (AMD EPYC, Intel Xeon)."]}